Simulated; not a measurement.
{"material": "Sr₀.₅Ca₀.₅ZrO₃/La₀.₅Y₀.₅InO₃ on LaScO₃(001)", "family": "junctions of perovskite oxides", "design": {"substrate": "LaScO3", "face": "001", "first": "Sr0.5Ca0.5ZrO3", "second": "La0.5Y0.5InO3"}, "junction": "Sr₀.₅Ca₀.₅ZrO₃/La₀.₅Y₀.₅InO₃ on LaScO₃(001)", "structure": "perovskite", "substrate": "LaScO₃", "face": "(001)", "method": {"program": "dft", "version": "0.2.0 for most permittivities and relaxations of superlattices", "settings": "PAW at 520 eV. Each layer is relaxed in r²SCAN as a strained bulk crystal. Its band edges are those of a dielectric-dependent hybrid, which is PBE0 with its share of exact exchange set once to the inverse of the layer's electronic permittivity in r²SCAN. r²SCAN adds the shifts from a finer k-mesh and from spin–orbit coupling. The potentials at the atoms of an r²SCAN superlattice line up the two layers, whose middles are held while the interfaces relax, and the barriers are the mean of its two interfaces'."}, "check_against_measurements": {"summary": "The barrier for holes was compared with five measured junctions (Schafranek et al., 2011; Treske et al., 2015; Baniecki et al., 2017; Kim et al., 2019; Hoffmann et al., 2026), which are too few for a verdict. Two of the five are photoemission values that their authors think 0.3 and 0.4 eV too small, and two more junctions were left out since laboratories disagree. Its mean error was 0.58 eV in a value, more than the measured values' mean size of 0.34 eV, and 0.43 eV in a change between two junctions, which beats predicting no change (0.73 eV) only through one of the five. Two barriers calculated as 1.1 eV were measured as 0.16 and 0.30 eV, and one calculated as −0.54 eV as 0.15 eV. HSE06, which hadn't been chosen beforehand, did better on the same five, with 0.37 eV in a value and 0.16 eV in a change. The barrier for electrons did worse than predicting no change, with a mean error of 1.2 eV on six junctions, whose values were derived from valence offsets and gaps, or from tunnelling fits that their authors call underestimates (Kim et al., 2017 and 2019; Cho et al., 2021). Alloys and the gaps are unchecked.", "properties": {"barrier for holes": {"bar": "missed, with too few cases, an error in a change of 0.43 eV, against a bar of 0.35 and 0.73 for predicting no change, and an error in a value of 0.58 eV, against a bar of 0.17", "least_change_taken_as_resolved": "0.75 eV"}}, "failed": {"barrier for electrons": "an error in a change of 0.83 eV, against a bar of 0.13 and 0.27 for predicting no change"}}, "warnings": "An alloy is one small ordered cell, the interfaces are undoped, and the atoms don't vibrate. Whether a layer could be grown, or would relax its strain, separate or take another structure, is untested. Each bulk layer keeps a centre of inversion, so a ferroelectric is calculated unpolarised. The superlattice's free planes can polarise. In five junctions with a titanate, barring their moves in the plane changed the r²SCAN line-up by up to 0.05 eV. Relaxed in the DFT code's r²SCAN, eleven alloys' lattice constants lay from 0.1% below to 0.8% above the interpolated ones, so an alloy's strains can be out by that much. Two B cations in equal amounts are in rock-salt order, whose gap may be far from a random alloy's. The layers share an AO plane at one interface and a BO₂ plane at the other, and the barriers are the mean of the two. Those planes leave no charge even where the cations' valences differ, so any electron gas is left out.", "definitions": "The barrier for electrons is the second layer's conduction edge less the first's, and that for holes is the first's valence edge less the second's. Of the four methods, the last is the result, and the only one that the check against measurements speaks of. The substrate only sets the lattice in the plane. Strain is positive under tension, against a lattice that in an alloy is interpolated linearly between calculated ones.", "barriers_from_the_first_layer_into_the_second_eV": {"r²SCAN": {"electrons": -0.374, "holes": -0.578}, "HSE06": {"electrons": -0.512, "holes": -0.653}, "dielectric-dependent hybrid": {"electrons": -0.555, "holes": -0.682}, "that hybrid with spin–orbit coupling": {"electrons": -0.55, "holes": -0.668}}, "calculated_alignment": "straddling (type I)", "layers": [{"material": "Sr₀.₅Ca₀.₅ZrO₃", "is_an_ordered_model_of_an_alloy": true, "strains_along_the_cell_vectors_in_the_plane_percent": [-0.16, -0.16], "principal_strains_in_the_plane_percent": [-0.16, -0.16], "strain_along_the_growth_percent": 0.3, "mean_bonds_A": {"Zr–O": 2.1}, "mean_B_O_B_angles_degrees": {"in the plane": 150.3, "across the plane": 150.6}, "electronic_permittivity_r2scan": 4.26, "share_of_exact_exchange": 0.235, "orbitals_of_the_edges_r2scan": {"valence": {"O 2p": 0.987, "Zr 4p": 0.01}, "conduction": {"O 2p": 0.031, "Zr 4d": 0.968}}, "gap_eV": {"r²SCAN": 4.365, "HSE06": 5.41, "dielectric-dependent hybrid": 6.025, "that hybrid with spin–orbit coupling": 6.005}, "structure_before_relaxing_A": {"symbols": ["O", "O", "O", "O", "O", "O", "O", "O", "O", "O", "O", "O", "Zr", "Zr", "Zr", "Zr", "Sr", "Ca", "Sr", "Ca"], "cell": [[5.733, 0.0, 0.0], [0.0, 5.733, 0.0], [0.0, 0.0, 8.127646]], "positions": [[1.289925, 1.576575, -0.203202], [4.156425, 1.289925, 0.203202], [1.576575, 4.443075, -0.203202], [4.443075, 4.156425, 0.203202], [0.286635, 0.0, 2.031911], [2.579865, 2.8665, 2.031911], [1.289925, 1.576575, 4.267024], [4.156425, 1.289925, 3.860621], [1.576575, 4.443075, 4.267024], [4.443075, 4.156425, 3.860621], [-0.286635, 0.0, 6.095734], [3.153135, 2.8665, 6.095734], [0.0, 0.0, 0.0], [2.8665, 2.8665, 0.0], [0.0, 0.0, 4.063823], [2.8665, 2.8665, 4.063823], [2.8665, 0.0, 2.031911], [0.0, 2.8665, 2.031911], [2.8665, 0.0, 6.095734], [0.0, 2.8665, 6.095734]]}, "structure_after_relaxing_A": {"symbols": ["O", "O", "O", "O", "O", "O", "O", "O", "O", "O", "O", "O", "Zr", "Zr", "Zr", "Zr", "Sr", "Ca", "Sr", "Ca"], "cell": [[5.733, 0.0, 0.0], [0.0, 5.733, 0.0], [0.0, 0.0, 8.144209]], "positions": [[1.153556, 1.714207, 7.698984], [4.028951, 1.163778, 0.288092], [1.704049, 4.569222, 7.856117], [4.579444, 4.018793, 0.445224], [0.438654, 0.276686, 2.036052], [2.317194, 2.914894, 2.036052], [1.153556, 1.714207, 4.517329], [4.028951, 1.163778, 3.784013], [1.704049, 4.569222, 4.360196], [4.579444, 4.018793, 3.62688], [5.294346, -0.276686, 6.108157], [3.415806, 2.818106, 6.108157], [0.0, -0.0, -0.0], [2.8665, 2.8665, -0.0], [0.0, -0.0, 4.072104], [2.8665, 2.8665, 4.072104], [2.901515, -0.205936, 2.036052], [-0.029275, 2.653418, 2.036052], [2.831485, 0.205936, 6.108157], [0.029275, 3.079582, 6.108157]]}}, {"material": "La₀.₅Y₀.₅InO₃", "is_an_ordered_model_of_an_alloy": true, "strains_along_the_cell_vectors_in_the_plane_percent": [-0.42, -0.42], "principal_strains_in_the_plane_percent": [-0.42, -0.42], "strain_along_the_growth_percent": 0.94, "mean_bonds_A": {"In–O": 2.167}, "mean_B_O_B_angles_degrees": {"in the plane": 141.3, "across the plane": 137.5}, "electronic_permittivity_r2scan": 4.35, "share_of_exact_exchange": 0.23, "orbitals_of_the_edges_r2scan": {"valence": {"O 2p": 0.939, "In 4d": 0.054}, "conduction": {"O 2s": 0.259, "O 2p": 0.146, "In 5s": 0.332, "La 5s": 0.01, "La 6s": 0.143, "Y 4s": 0.006, "Y 5s": 0.097}}, "gap_eV": {"r²SCAN": 3.413, "HSE06": 4.246, "dielectric-dependent hybrid": 4.787, "that hybrid with spin–orbit coupling": 4.787}, "structure_before_relaxing_A": {"symbols": ["O", "O", "O", "O", "O", "O", "O", "O", "O", "O", "O", "O", "In", "In", "In", "In", "La", "Y", "La", "Y"], "cell": [[5.733, 0.0, 0.0], [0.0, 5.733, 0.0], [0.0, 0.0, 8.162434]], "positions": [[1.289925, 1.576575, -0.204052], [4.156425, 1.289925, 0.204052], [1.576575, 4.443075, -0.204052], [4.443075, 4.156425, 0.204052], [0.286663, 0.0, 2.040608], [2.579837, 2.8665, 2.040608], [1.289925, 1.576575, 4.285268], [4.156425, 1.289925, 3.877165], [1.576575, 4.443075, 4.285268], [4.443075, 4.156425, 3.877165], [-0.286663, 0.0, 6.121825], [3.153163, 2.8665, 6.121825], [0.0, 0.0, 0.0], [2.8665, 2.8665, 0.0], [0.0, 0.0, 4.081217], [2.8665, 2.8665, 4.081217], [2.8665, 0.0, 2.040608], [0.0, 2.8665, 2.040608], [2.8665, 0.0, 6.121825], [0.0, 2.8665, 6.121825]]}, "structure_after_relaxing_A": {"symbols": ["O", "O", "O", "O", "O", "O", "O", "O", "O", "O", "O", "O", "In", "In", "In", "In", "La", "Y", "La", "Y"], "cell": [[5.733, 0.0, 0.0], [0.0, 5.733, 0.0], [0.0, 0.0, 8.218181]], "positions": [[1.098332, 1.771649, 7.632597], [4.003658, 1.148254, 0.526783], [1.729342, 4.584746, 7.691398], [4.634668, 3.961351, 0.585585], [0.640209, 0.385109, 2.054545], [2.053265, 3.116258, 2.054545], [1.098332, 1.771649, 4.694675], [4.003658, 1.148254, 3.582307], [1.729342, 4.584746, 4.635874], [4.634668, 3.961351, 3.523506], [5.092791, -0.385109, 6.163636], [3.679735, 2.616742, 6.163636], [-0.0, -0.0, -0.0], [2.8665, 2.8665, -0.0], [-0.0, -0.0, 4.109091], [2.8665, 2.8665, 4.109091], [2.929733, -0.297681, 2.054545], [-0.12195, 2.556164, 2.054545], [2.803267, 0.297681, 6.163636], [0.12195, 3.176836, 6.163636]]}}], "superlattice": {"thicknesses_A": {"La₀.₅Y₀.₅InO₃": 22.6, "Sr₀.₅Ca₀.₅ZrO₃": 26.5}, "atoms_held": [1, 3, 6, 8, 11, 14, 17, 20, 23, 26, 29, 31, 34, 36, 39, 42, 45, 48, 51, 53, 56, 59, 63, 66, 70, 73, 76, 79, 82, 85, 89, 92, 95, 98, 102, 105, 108, 111, 115, 118], "structure_before_relaxing_A": {"symbols": ["O", "O", "O", "O", "O", "O", "O", "O", "O", "O", "O", "O", "O", "O", "O", "O", "O", "O", "O", "O", "O", "O", "O", "O", "O", "O", "O", "O", "O", "O", "O", "O", "O", "In", "In", "In", "In", "In", "In", "In", "In", "In", "In", "In", "La", "La", "La", "Y", "Y", "Y", "La", "La", "Y", "Y", "Y", "O", "O", "O", "O", "O", "O", "O", "O", "O", "O", "O", "O", "O", "O", "O", "O", "O", "O", "O", "O", "O", "O", "O", "O", "O", "O", "O", "O", "O", "O", "O", "O", "O", "O", "O", "O", "O", "O", "O", "Zr", "Zr", "Zr", "Zr", "Zr", "Zr", "Zr", "Zr", "Zr", "Zr", "Zr", "Zr", "Zr", "Sr", "Sr", "Sr", "Ca", "Ca", "Ca", "Sr", "Sr", "Sr", "Sr", "Ca", "Ca", "Ca"], "cell": [[5.733, 0.0, 0.0], [0.0, 5.733, 0.0], [0.0, 0.0, 49.068677]], "positions": [[1.098332, 1.771649, 48.483093], [1.098332, 1.771649, 7.632597], [1.098332, 1.771649, 15.850778], [4.003658, 1.148254, 8.744964], [4.003658, 1.148254, 16.963145], [1.729342, 4.584746, 48.541894], [1.729342, 4.584746, 7.691398], [1.729342, 4.584746, 15.909579], [4.634668, 3.961351, 8.803766], [4.634668, 3.961351, 17.021947], [0.640209, 0.385109, 2.054545], [0.640209, 0.385109, 10.272726], [0.640209, 0.385109, 18.490907], [2.053265, 3.116258, 2.054545], [2.053265, 3.116258, 10.272726], [2.053265, 3.116258, 18.490907], [1.098332, 1.771649, 4.694675], [1.098332, 1.771649, 12.912856], [1.098332, 1.771649, 21.131037], [4.003658, 1.148254, 3.582307], [4.003658, 1.148254, 11.800488], [4.003658, 1.148254, 20.018669], [1.729342, 4.584746, 4.635874], [1.729342, 4.584746, 12.854055], [1.729342, 4.584746, 21.072236], [4.634668, 3.961351, 3.523506], [4.634668, 3.961351, 11.741687], [4.634668, 3.961351, 19.959868], [5.092791, 5.347891, 6.163636], [5.092791, 5.347891, 14.381817], [3.679735, 2.616742, 6.163636], [3.679735, 2.616742, 14.381817], [3.679735, 2.616742, 22.599998], [-0.0, -0.0, -0.0], [-0.0, -0.0, 8.218181], [-0.0, -0.0, 16.436362], [2.8665, 2.8665, 8.218181], [2.8665, 2.8665, 16.436362], [-0.0, -0.0, 4.109091], [-0.0, -0.0, 12.327272], [-0.0, -0.0, 20.545453], [2.8665, 2.8665, 4.109091], [2.8665, 2.8665, 12.327272], [2.8665, 2.8665, 20.545453], [2.929733, 5.435319, 2.054545], [2.929733, 5.435319, 10.272726], [2.929733, 5.435319, 18.490907], [5.61105, 2.556164, 2.054545], [5.61105, 2.556164, 10.272726], [5.61105, 2.556164, 18.490907], [2.803267, 0.297681, 6.163636], [2.803267, 0.297681, 14.381817], [0.12195, 3.176836, 6.163636], [0.12195, 3.176836, 14.381817], [0.12195, 3.176836, 22.599998], [1.153556, 1.714207, 24.190825], [1.153556, 1.714207, 32.335034], [1.153556, 1.714207, 40.479243], [4.028951, 1.163778, 24.924142], [4.028951, 1.163778, 33.068351], [4.028951, 1.163778, 41.21256], [4.028951, 1.163778, 0.288092], [1.704049, 4.569222, 24.347958], [1.704049, 4.569222, 32.492167], [1.704049, 4.569222, 40.636376], [4.579444, 4.018793, 25.081274], [4.579444, 4.018793, 33.225483], [4.579444, 4.018793, 41.369692], [4.579444, 4.018793, 0.445224], [0.438654, 0.276686, 26.672102], [0.438654, 0.276686, 34.816311], [0.438654, 0.276686, 42.96052], [2.317194, 2.914894, 26.672102], [2.317194, 2.914894, 34.816311], [2.317194, 2.914894, 42.96052], [1.153556, 1.714207, 29.153379], [1.153556, 1.714207, 37.297588], [1.153556, 1.714207, 45.441797], [4.028951, 1.163778, 28.420063], [4.028951, 1.163778, 36.564272], [4.028951, 1.163778, 44.708481], [1.704049, 4.569222, 28.996246], [1.704049, 4.569222, 37.140455], [1.704049, 4.569222, 45.284664], [4.579444, 4.018793, 28.26293], [4.579444, 4.018793, 36.407139], [4.579444, 4.018793, 44.551348], [5.294346, 5.456314, 22.599998], [5.294346, 5.456314, 30.744207], [5.294346, 5.456314, 38.888416], [5.294346, 5.456314, 47.032625], [3.415806, 2.818106, 30.744207], [3.415806, 2.818106, 38.888416], [3.415806, 2.818106, 47.032625], [-0.0, -0.0, 24.63605], [-0.0, -0.0, 32.780259], [-0.0, -0.0, 40.924468], [2.8665, 2.8665, 24.63605], [2.8665, 2.8665, 32.780259], [2.8665, 2.8665, 40.924468], [2.8665, 2.8665, 0.0], [-0.0, -0.0, 28.708154], [-0.0, -0.0, 36.852363], [-0.0, -0.0, 44.996572], [2.8665, 2.8665, 28.708154], [2.8665, 2.8665, 36.852363], [2.8665, 2.8665, 44.996572], [2.901515, 5.527064, 26.672102], [2.901515, 5.527064, 34.816311], [2.901515, 5.527064, 42.96052], [5.703725, 2.653418, 26.672102], [5.703725, 2.653418, 34.816311], [5.703725, 2.653418, 42.96052], [2.831485, 0.205936, 22.599998], [2.831485, 0.205936, 30.744207], [2.831485, 0.205936, 38.888416], [2.831485, 0.205936, 47.032625], [0.029275, 3.079582, 30.744207], [0.029275, 3.079582, 38.888416], [0.029275, 3.079582, 47.032625]]}, "structure_after_relaxing_A": {"symbols": ["O", "O", "O", "O", "O", "O", "O", "O", "O", "O", "O", "O", "O", "O", "O", "O", "O", "O", "O", "O", "O", "O", "O", "O", "O", "O", "O", "O", "O", "O", "O", "O", "O", "In", "In", "In", "In", "In", "In", "In", "In", "In", "In", "In", "La", "La", "La", "Y", "Y", "Y", "La", "La", "Y", "Y", "Y", "O", "O", "O", "O", "O", "O", "O", "O", "O", "O", "O", "O", "O", "O", "O", "O", "O", "O", "O", "O", "O", "O", "O", "O", "O", "O", "O", "O", "O", "O", "O", "O", "O", "O", "O", "O", "O", "O", "O", "Zr", "Zr", "Zr", "Zr", "Zr", "Zr", "Zr", "Zr", "Zr", "Zr", "Zr", "Zr", "Zr", "Sr", "Sr", "Sr", "Ca", "Ca", "Ca", "Sr", "Sr", "Sr", "Sr", "Ca", "Ca", "Ca"], "cell": [[5.733, 0.0, 0.0], [0.0, 5.733, 0.0], [0.0, 0.0, 49.068677]], "positions": [[1.073495, 1.854202, 48.658379], [1.098332, 1.771649, 7.632597], [1.10079, 1.763778, 15.840163], [4.003658, 1.148254, 8.744964], [3.992597, 1.13995, 16.967903], [1.845504, 4.680646, 48.808426], [1.729342, 4.584746, 7.691398], [1.72262, 4.579068, 15.904667], [4.634668, 3.961351, 8.803766], [4.625474, 3.961699, 17.057625], [0.609711, 0.386475, 2.069239], [0.640209, 0.385109, 10.272726], [0.629673, 0.380675, 18.489641], [2.098701, 3.070037, 2.033494], [2.053265, 3.116258, 10.272726], [2.043398, 3.115679, 18.485588], [1.120626, 1.77842, 4.706144], [1.098332, 1.771649, 12.912856], [1.032402, 1.781531, 21.07492], [4.019649, 1.175942, 3.575092], [4.003658, 1.148254, 11.800488], [3.984437, 1.145626, 20.039991], [1.750989, 4.607227, 4.605443], [1.729342, 4.584746, 12.854055], [1.623154, 4.49484, 21.10145], [4.64393, 3.971278, 3.500457], [4.634668, 3.961351, 11.741687], [4.605044, 3.952686, 20.023184], [5.097871, 5.349305, 6.15901], [5.092791, 5.347891, 14.381817], [3.68838, 2.621648, 6.167016], [3.679735, 2.616742, 14.381817], [3.609556, 2.745833, 22.647622], [0.006442, -0.002919, 0.001187], [0.0, 0.0, 8.218181], [-0.004566, -0.000413, 16.438993], [2.8665, 2.8665, 8.218181], [2.863136, 2.864074, 16.439624], [-0.002023, 0.01162, 4.11147], [0.0, 0.0, 12.327272], [-0.006673, -0.003474, 20.544973], [2.884009, 2.882218, 4.113446], [2.8665, 2.8665, 12.327272], [2.824488, 2.849699, 20.549394], [2.912879, 5.477958, 2.058409], [2.929733, 5.435319, 10.272726], [2.922072, 5.432553, 18.496721], [5.603137, 2.559842, 2.008242], [5.61105, 2.556164, 10.272726], [5.603621, 2.555211, 18.535305], [2.801574, 0.304932, 6.163886], [2.803267, 0.297681, 14.381817], [0.127311, 3.17606, 6.164701], [0.12195, 3.176836, 14.381817], [0.109849, 3.195269, 22.510225], [1.115776, 1.777181, 24.108191], [1.153556, 1.714207, 32.335034], [1.151836, 1.71126, 40.476921], [4.01623, 1.180174, 24.996271], [4.028951, 1.163778, 33.068351], [4.024745, 1.163006, 41.211242], [4.016707, 1.25645, 0.518833], [1.656054, 4.543675, 24.263289], [1.704049, 4.569222, 32.492167], [1.700173, 4.566413, 40.631786], [4.569667, 4.048026, 25.112786], [4.579444, 4.018793, 33.225483], [4.573585, 4.016762, 41.372015], [4.546286, 3.997135, 0.570501], [0.461579, 0.2943, 26.662375], [0.438654, 0.276686, 34.816311], [0.432012, 0.271956, 42.958953], [2.312604, 2.937947, 26.659966], [2.317194, 2.914894, 34.816311], [2.30848, 2.913149, 42.959763], [1.152598, 1.725847, 29.147351], [1.153556, 1.714207, 37.297588], [1.142143, 1.720365, 45.432271], [4.034084, 1.175513, 28.415575], [4.028951, 1.163778, 36.564272], [4.026361, 1.17184, 44.695555], [1.70653, 4.578876, 28.99279], [1.704049, 4.569222, 37.140455], [1.712974, 4.578819, 45.273658], [4.578501, 4.031312, 28.263955], [4.579444, 4.018793, 36.407139], [4.57629, 4.007396, 44.563392], [5.197564, 5.406605, 22.658982], [5.298606, 5.462873, 30.739549], [5.294346, 5.456314, 38.888416], [5.266078, 5.437245, 47.007661], [3.413109, 2.821867, 30.740218], [3.415806, 2.818106, 38.888416], [3.396936, 2.777695, 47.048328], [-0.024792, 0.04095, 24.619923], [0.0, 0.0, 32.780259], [-0.002965, -0.002662, 40.929738], [2.9056, 2.890936, 24.619542], [2.8665, 2.8665, 32.780259], [2.862164, 2.865254, 40.922954], [2.78626, 2.887793, -0.016426], [0.003876, 0.009125, 28.701314], [0.0, 0.0, 36.852363], [-0.010991, -0.001511, 45.01053], [2.864396, 2.872749, 28.701428], [2.8665, 2.8665, 36.852363], [2.851232, 2.867104, 44.986808], [2.900615, 5.527544, 26.690331], [2.901515, 5.527064, 34.816311], [2.893048, 5.528064, 42.959624], [5.703943, 2.66961, 26.682894], [5.703725, 2.653418, 34.816311], [5.691507, 2.642954, 42.965454], [2.806856, 0.263209, 22.545498], [2.834086, 0.208796, 30.745498], [2.831485, 0.205936, 38.888416], [2.827914, 0.221464, 47.010738], [0.027179, 3.084291, 30.745557], [0.029275, 3.079582, 38.888416], [-0.02258, 3.086221, 46.992299]]}}, "run_times": ["r²SCAN relaxation of a strained layer in the DFT code, 4 runs (20 atoms): 47 to 75 s each on 16 vCPUs (AMD EPYC, Intel Xeon).", "r²SCAN bands and permittivity of a strained layer in the DFT code, 2 runs (20 atoms): 117 to 130 s each on 16 vCPUs (Intel Xeon).", "r²SCAN, HSE06, dielectric-dependent hybrid and spin–orbit levels of a strained layer in the DFT code, 2 runs (20 atoms): 172 to 217 s each on 16 vCPUs (AMD EPYC, Intel Xeon).", "r²SCAN relaxation of the superlattice (120 atoms): 231 s on 16 vCPUs (AMD EPYC)."]}